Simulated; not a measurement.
{"fragment": "SiH3", "formula": "SiH3", "covered_by": "Cl*, 8 in the cell, or 8.2 a nm²", "face": "CsCl-type RuSi(110)", "about": "Part of a network of reactions for the thermal atomic layer deposition of RuSi on itself. The slab was cut from the crystal at rev-vdW-DF2's lattice (a = 2.931 Å), and is 6.3 Å thick, with its lowest 50% of atoms held and Ru and Si outermost. In rev-vdW-DF2 it had the lowest surface energy of 8 endings of 5 low-index faces that aren't polar, each in its smallest cell, at chemical potentials midway between those of the film's equilibria with its two neighbouring solids. In rev-vdW-DF2's tests of this slab with Cl, CO and an adatom, a finer k-mesh than the energies' moved an energy of adsorption by up to 0.03 eV (1.5%), a wider cell (where the site was the same) by 0.02 eV (1.1%), and more held layers by 0.04 eV (2.2%), where the percentages are of those energies' mean size. The film is taken to be this form of the crystal, though it may grow in another, or be amorphous.", "method": "Plane-wave PAW DFT in our DFT code. rev-vdW-DF2 made the structures and vibrations, from starts that learned potentials proposed, and r²SCAN+rVV10, optB88-vdW and RPBE are single points on those structures. optB88-vdW is close kin to rev-vdW-DF2, so their agreement shows little. RPBE has no dispersion, so it binds large fragments too weakly, to the slab and to each other. A star marks what is adsorbed. Energies are electronic, with no zero-point energy unless they say so. PET-MAD ran with D3 dispersion. The slab is Ru32Si32, with its lowest 32 atoms held, in a cell of 0.97 nm² by 22.5 Å, with a dipole correction. Its k-mesh is 2×2 shifted for structures and 3×3 for energies, which are extrapolated from a Gaussian smearing of 0.2 eV. Each energy had a search for lower electronic states. rev-vdW-DF2's also tested for a magnet, and the other methods have spin only where it found one. In a bond or a structure the slab's atoms are marked (s) and the layer's (l), and z is from the slab's highest atom under the layer alone. Atoms count as bonded within 1.22 times the sum of their covalent radii plus 0.1 Å, and hollows of different stacking aren't told apart. Wavenumbers are with the slab held still, so by the reduced mass the stretch of a bond to one of its atoms is too low, by up to about half where that atom is much the lighter. The layer is held still too, so the stretch of a heavy atom's bond to one of its light atoms can be several times too low. The layer's copies are spectators, and whatever the equation names is added to them. Every structure has that same count, which stay whole on the slab but are arranged anew, and its energy is taken against the layer alone, as its own search arranged it, which needn't be the lowest way. What is added can squeeze the spectators into the rest of a small cell, which can cost more than on a wide face at this coverage. Only a metal atom that is added, bare or in a complex, may bond to spectators, and not if one of its ligands is their like. Any other bond to one counts as another species, and so as another step. Whether such a layer would form, or last at a process's temperature, isn't tested here.", "the_layer_alone_in_rev-vdW-DF2": {"copies_by_their_bonds": {"Cl to 1 Ru": 2, "Cl to 2 Ru and 1 Si": 2, "Cl to 1 Ru and 1 Si": 2, "Cl to 1 Si": 2}}, "known_errors": ["Against 9 binding energies of H, O and small molecules on Ru, Rh and Ir, derived from measurements, the mean absolute error was 0.33 eV (29% of the mean size) in rev-vdW-DF2, 0.49 (43%) in r²SCAN+rVV10, 0.33 (29%) in optB88-vdW and 0.29 (25%) in RPBE. In rev-vdW-DF2, all of them were too strong. RPBE's error is mostly that of NH₃ and two alkanes, which it binds too weakly or not at all. In rev-vdW-DF2, 7 differences between them of over 0.2 eV (0.61 on average) were 25% off, and 100% had the right sign. So rev-vdW-DF2 missed our pass mark (0.2 eV and 25%, with differences under 50% off and 85% right in sign). Trends between faces are barely tested. No measured case had a halogen, a precursor or a large ligand, or was on Mo or a compound.", "That check is of clean faces. Among spectators only two values were checked, water's binding among O on Ru and CO's barrier to burning among O on Rh (with 0.44 of a layer, against the measured 0.5), and the mean absolute error was 0.18 eV (20% of the mean size) in rev-vdW-DF2, 0.33 (37%) in r²SCAN+rVV10, 0.18 (21%) in optB88-vdW and 0.27 (30%) in RPBE. These are too few for a pass.", "A lower arrangement may exist. A fragment that is no step's reactant has seldom had such a start.", "Of 161 random states and tops on covered faces, a search twice as long from another seed found one lower by over 0.1 eV for 29 (18%), by 1.12 eV at most, and only a higher one for 25. It found one for 1 of the 2 that had none.", "In 14 random cases with no spin in the narrower cells, VASP's r²SCAN+rVV10 gave the saddles' heights over their two ends within 0.008 eV of this program's on average (1.0% of their mean size), and 0.04 eV at worst."], "search": "The learned potential PET-MAD relaxed 128 starts, and then 64 changes to the lowest. Some were set aside, as it bonded to a spectator (26 starts); a spectator rose out of contact with the slab (21 starts). Another learned potential relaxed the lowest again. DFT relaxed 5 of the proposed structures.", "reaction": "SiH4(g) → SiH3* + 0.5 H2(g)", "its_energy_eV": {"covered": {"rev-vdW-DF2": -0.69, "r²SCAN+rVV10": -0.73, "optB88-vdW": -0.69, "RPBE": 0.22, "range": "0.95 eV, 163% of their mean size (0.04 eV without RPBE)", "signs": "differ, but only by RPBE's"}, "clean": {"rev-vdW-DF2": -1.34, "r²SCAN+rVV10": -1.46, "optB88-vdW": -1.2, "RPBE": -0.82}}, "rise_from_the_clean_face_eV": {"rev-vdW-DF2": 0.65, "r²SCAN+rVV10": 0.72, "optB88-vdW": 0.51, "RPBE": 1.04, "range": "0.53 eV, 73% of their mean size (0.21 eV without RPBE)", "signs": "agree"}, "in_rev-vdW-DF2": {"bonded": "Si to 2 Ru and 1 Si; H to 1 Ru (×2)", "bonded_on_the_clean_face": "Si to 2 Ru; H to 1 Ru", "bonds_to_the_slab_Å": {"Si1–Si(s)": [2.3], "Si1–Ru(s)": [2.44, 2.44], "H2–Ru(s)": [1.69], "H4–Ru(s)": [1.69]}, "own_bonds_Å": {"Si1–H2": 1.73, "Si1–H3": 1.48, "Si1–H4": 1.73}, "bader_charge_e": 0.33, "bader_charges_e": {"Si1": 1.64, "H2": -0.36, "H3": -0.58, "H4": -0.36}, "work_function_eV": {"the_layer_alone": 6.13, "with_it": 6.05}, "wavenumbers_cm-1": "232 256 337 480 496 579 627 1059 1094 1715 1722 2190", "to_the_nearest_spectators_Å": ["H2–Cl(l) 2.79", "H4–Cl(l) 2.79", "H4–Cl(l) 2.80"], "structure_Å": "Si1 0.00 0.00 0.89; H2 0.16 1.72 0.96; H3 0.17 -0.12 2.36; H4 -1.57 -0.72 0.96; Si(s) 1.35 -0.95 -0.71; Ru(s) -1.74 -0.59 -0.72; Ru(s) -0.02 1.83 -0.72; Cl(l) 1.95 3.73 1.71; Cl(l) -2.86 -3.08 1.71; Cl(l) -3.98 0.05 2.15"}, "notes_on_the_results": {"doubts": ["SiH3*, with the layer, moves an atom of the slab by about 0.86 Å, so it doesn't simply lie on the face as that was cut."]}, "run_times": ["a search for a fragment's layers with the learned potential PET-MAD (80 atoms): 1,948 s on 16 vCPUs (AMD EPYC).", "anneals by molecular dynamics, and relaxations with a learned potential, and not DFT (72 atoms): 99 s on one shared H100.", "relaxations with a learned potential, and not DFT, 2 runs (72 to 76 atoms): 2 to 3 s each on one shared H100.", "rev-vdW-DF2 relaxation of a slab in our DFT code, 10 runs (72 to 76 atoms): 52 to 133 s each on 16 vCPUs (AMD EPYC, Intel Xeon).", "rev-vdW-DF2 single point on a slab in our DFT code, with a search for lower electronic states, 3 runs (72 to 76 atoms): 23 to 208 s each on 16 vCPUs (AMD EPYC, Intel Xeon).", "a search for a fragment's poses with the learned potential PET-MAD (68 atoms): 108 s on 16 vCPUs (AMD EPYC).", "a search for a fragment's poses among spectators with the learned potential PET-MAD (76 atoms): 338 s on 16 vCPUs (Intel Xeon).", "r²SCAN+rVV10 single point on a slab in our DFT code, with a search for lower electronic states, 2 runs (72 to 76 atoms): 80 to 116 s each on 16 vCPUs (AMD EPYC).", "optB88-vdW single point on a slab in our DFT code, with a search for lower electronic states, 2 runs (72 to 76 atoms): 45 to 47 s each on 16 vCPUs (AMD EPYC, Intel Xeon).", "RPBE single point on a slab in our DFT code, with a search for lower electronic states, 2 runs (72 to 76 atoms): 19 to 35 s each on 16 vCPUs (AMD EPYC).", "rev-vdW-DF2 force constants of an adsorbate by finite differences in our DFT code (76 atoms): 283 s on 16 vCPUs (Intel Xeon)."]}